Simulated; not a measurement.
{"fragment": "Mo(HBr)NBr3", "formula": "MoHNBr4", "face": "β-Mo₂N(001)", "about": "Part of a network of reactions for the thermal atomic layer deposition of Mo2N on itself. The slab was cut from the crystal at rev-vdW-DF2's lattice (a = 4.244, c = 7.987 Å), and is 10.3 Å thick, with its lowest 67% of atoms held and Mo and N outermost. In rev-vdW-DF2 it had the lowest surface energy of 12 endings with the film's own formula, of 8 low-index faces that aren't polar, each in its smallest cell. In rev-vdW-DF2's tests of this slab with Cl, CO and an adatom, a finer k-mesh than the energies' moved an energy of adsorption by up to 0.03 eV (1.3%), a wider cell (where the site was the same) by 0.01 eV (0.4%), and more held layers by 0.01 eV (0.6%), where the percentages are of those energies' mean size. In rev-vdW-DF2 3.5% of the bulk crystal's phonon modes are imaginary, down to 125i cm⁻¹, so it may distort, though this slab didn't. By that functional's static energies this ending would take up more N wherever the film is stable, so a lone fragment here binds to a face that would probably be partly covered. Vibrations are taken on a rigid slab, so by the reduced mass the stretch of a bond to one of its N, other than H's, can be a quarter or more too low. The film is taken to be this form of the crystal, though it may grow in another, or be amorphous.", "method": "Plane-wave PAW DFT. rev-vdW-DF2 made the structures and vibrations, from starts that learned potentials proposed, and r²SCAN+rVV10, optB88-vdW and RPBE are single points on those structures. optB88-vdW is close kin to rev-vdW-DF2, so their agreement shows little, and RPBE has no dispersion, so it binds large fragments too weakly. A star marks what is adsorbed. Each fragment is alone in its cell on a clean face, where a film that grows is crowded and rough. Energies are electronic, with no zero-point energy unless they say so. The slab is Mo72N36, with its lowest 72 atoms held, in a cell of 1.08 nm² by 27.5 Å, with a dipole correction. Its k-mesh is 2×2 shifted for structures and 3×3 shifted for energies, which are extrapolated from a Gaussian smearing of 0.2 eV. Each energy had a search for lower electronic states. rev-vdW-DF2's also tested for a magnet, and the other methods have spin only where it found one. Free molecules and solids were relaxed in rev-vdW-DF2 too, in cells and meshes of their own, and each method has one cutoff for them and the slab. Atoms count as bonded within 1.22 times the sum of their covalent radii plus 0.1 Å, and hollows of different stacking aren't told apart. Wavenumbers are with the slab held still, so by the reduced mass the stretch of a bond to one of its atoms is too low, by up to about half where that atom is much the lighter.", "search": "The learned potential PET-MAD relaxed 112 starts, which were made by docking it at random sites. It then tried 96 changes to the lowest. Another learned potential relaxed 144 more starts. DFT relaxed 3 of the proposed structures.", "known_errors": ["Against 9 binding energies of H, O and small molecules on Ru, Rh and Ir, derived from measurements, the mean absolute error was 0.33 eV (29% of the mean size) in rev-vdW-DF2, 0.49 (43%) in r²SCAN+rVV10, 0.33 (29%) in optB88-vdW and 0.29 (25%) in RPBE. In rev-vdW-DF2, all of them were too strong. RPBE's error is mostly that of NH₃ and two alkanes, which it binds too weakly or not at all. In rev-vdW-DF2, 7 differences between them of over 0.2 eV (0.61 on average) were 25% off, and 100% had the right sign. So rev-vdW-DF2 missed our pass mark (0.2 eV and 25%, with differences under 50% off and 85% right in sign). Trends between faces are barely tested. No measured case had a halogen, a precursor or a large ligand, or was on Mo or a compound.", "In all 26 whole reactions that were checked against tabulated enthalpies (of metal halides, carbonyls and RuO₄), all four methods put the way from the gaseous precursor to the film too far uphill, by a mean 1.6 to 1.9 eV a molecule (47% to 57% of the mean size). Their spread doesn't show this error, and how it's shared among the steps is unknown.", "A random 75 early fragments were searched again, about three times as hard and from another seed. In rev-vdW-DF2 that found a state over 0.1 eV lower (3% of a mean formation energy) in 6 of them, by at most 0.8 eV. The larger ones among them had had about 50 to 65 starts on PET-MAD, where later ones have 112."], "first_starts_that_became_something_else_on_PET-MAD": {"MoNBr3* + Br* + H*": 30, "MoNBr2* + 2 Br* + H*": 26, "Mo(HBr)NBr2* + Br*": 16, "MoNBr4* + H*": 9, "others": 25}, "formation_energy_eV": {"reaction": "Mo(solid) + 4 HBr(g) + NH3(g) → Mo(HBr)NBr3* + 3 H2(g)", "rev-vdW-DF2": -5.77, "r²SCAN+rVV10": -6.34, "optB88-vdW": -6.13, "RPBE": -3.63, "range": "2.71 eV, 50% of their mean size (0.57 eV without RPBE)", "signs": "agree"}, "in_rev-vdW-DF2": {"bonded": "Mo to 4 Mo; Br to 1 Mo (×3); N to 1 Mo", "bonds_to_the_slab_Å": {"Mo1–Mo(s)": [2.85, 2.92, 2.93, 3.15], "Br4–Mo(s)": [2.62], "Br5–Mo(s)": [2.61], "Br6–Mo(s)": [2.6], "N7–Mo(s)": [2.04]}, "own_bonds_Å": {"Mo1–Br2": 2.85, "Br2–H3": 1.44, "Mo1–Br4": 2.95, "Mo1–Br5": 2.63, "Mo1–Br6": 2.64, "Mo1–N7": 1.73}, "bader_charge_e": -1.27, "bader_charges_e": {"Mo1": 1.15, "Br2": -0.07, "H3": 0.15, "Br4": -0.56, "Br5": -0.51, "Br6": -0.49, "N7": -0.93}, "work_function_eV": {"clean": 4.15, "with_it": 3.98}, "d_band_centre_of_the_bonded_atoms_when_clean_eV": -0.3, "largest_move_of_a_slab_atom_Å": 0.13, "wavenumbers_cm-1": "29 39 56 58 73 77 81 85 115 135 139 143 148 156 184 208 301 362 444 830 2427", "poses_and_their_eV_above_it_on_the_structures_mesh": [["Mo to 4 Mo; Br to 1 Mo (×3); N to 1 Mo", 0.0], ["Mo to 3 Mo; Br to 1 Mo; Br to 2 Mo (×2); N to 2 Mo", 0.33]], "structure_Å": "Mo1 0.00 0.00 1.88; Br2 -0.08 0.08 4.73; H3 0.98 -0.88 4.93; Br4 -2.07 -2.06 2.27; Br5 1.65 -2.00 2.34; Br6 -2.00 1.66 2.33; N7 1.23 1.22 1.79; Mo(s) -1.62 -1.62 -0.27; Mo(s) 1.36 1.34 -0.24; Mo(s) -1.56 1.32 -0.21; Mo(s) 1.32 -1.57 -0.22"}, "doubts": ["Some of these results are doubtful; see the notes after them."], "notes_on_the_results": {"doubts": ["In DFT 1 of its 3 starts didn't stay whole, and the lowest of those became Mo(NH)Br4*, so this minimum may be a high and short-lived one, whose energy is no guide to how strongly the face binds it."]}, "run_times": ["a search for a fragment's poses with the learned potential PET-MAD (115 atoms): 1,588 s on 16 vCPUs (Intel Xeon).", "relaxations with a learned potential, and not DFT (115 atoms): 28 s on one shared H100.", "rev-vdW-DF2 relaxation of a slab, 4 runs (108 to 115 atoms): 56 to 517 s each on 16 vCPUs (AMD EPYC, Intel Xeon).", "rev-vdW-DF2 single point on a slab, with a search for lower electronic states, 3 runs (108 to 115 atoms): 31 to 1,487 s each on 16 vCPUs (AMD EPYC, Intel Xeon).", "r²SCAN+rVV10 single point on a slab, with a search for lower electronic states, 2 runs (108 to 115 atoms): 227 to 312 s each on 16 vCPUs (AMD EPYC).", "optB88-vdW single point on a slab, with a search for lower electronic states, 2 runs (108 to 115 atoms): 95 to 96 s each on 16 vCPUs (AMD EPYC, Intel Xeon).", "RPBE single point on a slab, with a search for lower electronic states, 2 runs (108 to 115 atoms): 75 to 122 s each on 16 vCPUs (Intel Xeon).", "rev-vdW-DF2 force constants of an adsorbate by finite differences in the DFT code, 2 runs (115 atoms): 450 to 580 s each on 16 vCPUs (AMD EPYC)."]}